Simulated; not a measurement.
{"formula": "CaAuGaAl", "space_group": "Cmc2_1", "property": "Mössbauer parameters", "of": {"nucleus": "197Au"}, "method": {"name": "r²SCAN", "program": "dft", "known_error": "Those of linear gold(I) were 11 to 38% too small, and those of square-planar gold(III) up to 1.9 mm/s off, most of all where the measured one is near zero."}, "notes": ["Spin–orbit coupling is left out, which can move the gradients at and beside Au. In our tests it moved some heavy elements' by next to nothing, and Bi's in Bi₂Se₃ by over half.", "Where the asymmetry is near 1, the signs and Vzz's axis say little.", "The line was fitted to shifts from −1.47 to +2.45 mm/s, so one outside that range may be further off."], "structure": {"cell": {"a": 4.43, "b": 10.329, "c": 6.881}, "sites": [["Ca", "4a", 0, 0.0799, 0], ["Au", "4a", 0, 0.2083, 0.4986], ["Ga", "4a", 0, 0.3747, 0.1975], ["Al", "4a", 0, 0.3628, 0.8104]], "relaxed_in": "r²SCAN", "starting_structure": "a calculated one from the Open Quantum Materials Database"}, "values": {"sites": {"Au": {"isomer_shift_mm_per_s": null, "quadrupole_splitting_mm_per_s": -0.83, "Vzz_1e21_V_per_m2": -6.93, "asymmetry": 0.89, "Vzz_axis": "along a"}}}, "ground_state": {"method": "r²SCAN", "program": "dft", "energy_above_hull_meV_per_atom": 52, "magnetic_order": "none"}, "notes_on_the_results": {"notes": ["The parameters are for atoms at rest. Velocities are for the γ ray of 77.3 keV. The splitting has the sign of eQVzz, for the ground level's tabulated quadrupole moment Q of +547 mb (Stone, IAEA, INDC(NDS)-0833, 2021).", "At Au the isomer shift comes out as +4.31 mm/s.", "By Löwdin's projections in the DFT code, Au's d orbitals hold 9.53 electrons, and dxy + dx²−y² − (dxz + dyz)/2 − dz² is 0.00, with z along the axis of Vzz. These counts move charge from anions to cations, so they compare only between sites with like neighbours, and to about 0.03 electron. A positive imbalance makes Vzz more positive, but uneven p orbitals, which aren't counted, often outweigh it.", "The isomer shift is against a source in Pt, from the density at the nucleus by a straight line that is fitted to the measured shifts of 12 sites. It misses those by nearly a fifth of their range, so the shift isn't given as a value."]}, "run_times": {"this_property": ["r²SCAN single point with electric field gradients (8 atoms, 2,700 k-points): 3.2 min on 4 vCPUs (Intel Xeon).", "r²SCAN single point with electric field gradients on a coarser k-mesh as a check (8 atoms, 1,344 k-points): 87 s on 4 vCPUs (Intel Xeon).", "r²SCAN single point (8 atoms, 576 k-points): 39 s on 4 vCPUs (Intel Xeon).", "Together these used 21 vCPU-minutes."]}}